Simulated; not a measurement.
{"fragment": "SiF3", "formula": "SiF3", "face": "Ru(0001)", "about": "Part of a network of reactions for the thermal atomic layer deposition of Ru on itself. The slab was cut from the crystal at rev-vdW-DF2's lattice (a = 2.711, c = 4.276 Å), and is 6.4 Å thick, with its lowest 50% of atoms held. In rev-vdW-DF2's tests of this slab with Cl, CO and an adatom, a finer k-mesh than the energies' moved an energy of adsorption by up to 0.01 eV (0.5%), a wider cell (where the site was the same) by 0.01 eV (0.6%), and more held layers by 0.07 eV (3.3%), where the percentages are of those energies' mean size.", "method": "Plane-wave PAW DFT. rev-vdW-DF2 made the structures and vibrations, from starts that learned potentials proposed, and r²SCAN+rVV10, optB88-vdW and RPBE are single points on those structures. optB88-vdW is close kin to rev-vdW-DF2, so their agreement shows little, and RPBE has no dispersion, so it binds large fragments too weakly. A star marks what is adsorbed. Each fragment is alone in its cell on a clean face, where a film that grows is crowded and rough. Energies are electronic, with no zero-point energy unless they say so. The slab is Ru64, with its lowest 32 atoms held, in a cell of 1.02 nm² by 22.5 Å, with a dipole correction. Its k-mesh is 2×2 shifted for structures and 3×3 shifted for energies, which are extrapolated from a Gaussian smearing of 0.2 eV. Each energy had a search for lower electronic states. rev-vdW-DF2's also tested for a magnet, and the other methods have spin only where it found one. Free molecules and solids were relaxed in rev-vdW-DF2 too, in cells and meshes of their own, and each method has one cutoff for them and the slab. Atoms count as bonded within 1.22 times the sum of their covalent radii plus 0.1 Å, and hollows of different stacking aren't told apart. Wavenumbers are with the slab held still, so by the reduced mass the stretch of a bond to one of its atoms is too low, by up to about half where that atom is much the lighter.", "search": "The learned potential PET-MAD relaxed 112 starts, which were made by docking it at random sites. It then tried 64 changes to the lowest. Another learned potential relaxed 144 more starts. DFT relaxed 5 of the proposed structures.", "known_errors": ["Against 9 binding energies of H, O and small molecules on Ru, Rh and Ir, derived from measurements, the mean absolute error was 0.33 eV (29% of the mean size) in rev-vdW-DF2, 0.49 (43%) in r²SCAN+rVV10, 0.33 (29%) in optB88-vdW and 0.29 (25%) in RPBE. In rev-vdW-DF2, all of them were too strong. RPBE's error is mostly that of NH₃ and two alkanes, which it binds too weakly or not at all. In rev-vdW-DF2, 7 differences between them of over 0.2 eV (0.61 on average) were 25% off, and 100% had the right sign. So rev-vdW-DF2 missed our pass mark (0.2 eV and 25%, with differences under 50% off and 85% right in sign). Trends between faces are barely tested. No measured case had a halogen, a precursor or a large ligand, or was on Mo or a compound.", "A random 75 early fragments were searched again, about three times as hard and from another seed. In rev-vdW-DF2 that found a state over 0.1 eV lower (3% of a mean formation energy) in 6 of them, by at most 0.8 eV. The larger ones among them had had about 50 to 65 starts on PET-MAD, where later ones have 112."], "formation_energy_eV": {"reaction": "3 HF(g) + SiH4(g) → SiF3* + 3.5 H2(g)", "rev-vdW-DF2": -4.95, "r²SCAN+rVV10": -5.47, "optB88-vdW": -5.11, "RPBE": -3.93, "range": "1.54 eV, 32% of their mean size (0.52 eV without RPBE)", "signs": "agree"}, "in_rev-vdW-DF2": {"bonded": "Si to 3 Ru", "bonds_to_the_slab_Å": {"Si2–Ru(s)": [2.36, 2.97, 2.97]}, "own_bonds_Å": {"F1–Si2": 1.65, "Si2–F3": 1.65, "Si2–F4": 1.6}, "bader_charge_e": -0.19, "bader_charges_e": {"F1": -0.85, "Si2": 2.35, "F3": -0.85, "F4": -0.85}, "work_function_eV": {"clean": 5.3, "with_it": 5.76}, "d_band_centre_of_the_bonded_atoms_when_clean_eV": -1.46, "largest_move_of_a_slab_atom_Å": 0.04, "wavenumbers_cm-1": "43 58 75 137 148 181 277 290 418 698 729 866", "poses_and_their_eV_above_it_on_the_structures_mesh": [["Si to 3 Ru", 0.0], ["Si to 2 Ru", 0.01]], "structure_Å": "F1 0.00 0.00 2.49; Si2 0.27 -1.60 2.20; F3 -1.26 -2.18 2.50; F4 1.09 -2.08 3.49; Ru(s) -1.69 -2.07 0.02; Ru(s) 1.06 -2.06 0.03; Ru(s) -0.30 0.32 0.02"}, "run_times": ["a search for a fragment's poses with the learned potential PET-MAD (68 atoms): 254 s on 16 vCPUs (Intel Xeon).", "relaxations with a learned potential, and not DFT (68 atoms): 18 s on one shared H100.", "rev-vdW-DF2 relaxation of a slab, 6 runs (64 to 68 atoms): 29 to 189 s each on 16 vCPUs (AMD EPYC, Intel Xeon).", "rev-vdW-DF2 single point on a slab, with a search for lower electronic states, 4 runs (64 to 68 atoms): 16 to 310 s each on 16 vCPUs (AMD EPYC).", "r²SCAN+rVV10 single point on a slab, with a search for lower electronic states, 2 runs (64 to 68 atoms): 130 to 424 s each on 16 vCPUs (AMD EPYC, Intel Xeon).", "optB88-vdW single point on a slab, with a search for lower electronic states, 2 runs (64 to 68 atoms): 32 to 40 s each on 16 vCPUs (AMD EPYC).", "RPBE single point on a slab, with a search for lower electronic states, 2 runs (64 to 68 atoms): 24 to 38 s each on 16 vCPUs (AMD EPYC).", "rev-vdW-DF2 force constants of an adsorbate by finite differences in the DFT code (68 atoms): 603 s on 16 vCPUs (Intel Xeon)."]}